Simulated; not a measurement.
{"series": "The residual resistivity of Rh (fcc) with O between the sites", "what_changes": "their number", "about": "These values are gathered from the members' own records, and the series may have further members that aren't given here. A pair of members is compared in the methods that have both. The methods disagree on it if two put it in opposite orders, each by more than any stated margin, and it's otherwise too close to tell if one is within that margin. Signs are counted likewise. A percentage is null where the mean size is within the margin. Agreement between methods doesn't show that they're right.", "quantities": [{"quantity": "the residual resistivity, in µΩ·cm", "methods_and_checks": ["The Kubo–Greenwood formula on plane-wave DFT in VASP, with our own extrapolation from an added scattering rate η to none, in three random supercells of about 200 sites, with their atoms at rest after relaxations by a learned potential and then PBEsol. That potential alone chose the place between the sites. The cells' scatter leaves a value unsure by several per cent or more, in all the methods alike, so close members' order is unsure. We didn't calculate whether a crystal would hold so much disorder. We compared about 680 of our results with about 3 defects for each 100 sites, in PBEsol, with the dilute limit by another method and program, which they needn't match exactly. In hosts with ample carriers, about 530 defects with no spin gave a median of 0.99 times that limit, with four fifths between 0.78 and 1.22 times, and all between 0.3 and 2.5. Another 70 weak scatterers, whose limit is under 5 µΩ·cm, gave 0.8 to 2.3 times, and 34 that were run with spin 0.2 to 1.9. In semimetals and other hosts with few carriers, 46 gave 0.1 to 3.3 times. That leaves out the cases that we call unresolved and ten whose guests lay in another place, and no larger amount was compared. The functionals share these errors, so their spread is no bound on them. This method narrowly passed its lab check on crystals. r²SCAN (or PBEsol, for three with moments) was off by a factor of 1.32 on average, where our limit for passing is 1.35, against the measured residual resistivities of 21 crystals with 2 to 26% of vacancies or solutes. It gave 0.6 to 1.3 times the measured value, but 3.5 times for one nitride whose perfect crystal is unstable. It put in the right order all ten pairs that differ only in amount, and whose measured values differ by over 20%. None had interstitials or exchanged atoms, and none was of NiAl, TiN, Ru, Mo, Rh or Ir."], "members": [{"member": "2.9 for each 100 of all its sites", "r²SCAN": 10.6, "PBEsol": 10.9, "LDA": 10.8}, {"member": "5.8 for each 100 of all its sites", "r²SCAN": 21.9, "PBEsol": 22.2, "LDA": 22.1}, {"member": "12.0 for each 100 of all its sites", "r²SCAN": 44.7, "PBEsol": 44.1, "LDA": 43.9}], "agreement": {"margin": 2.0, "all methods": {"on_each_member's_sign": {"agree": 3, "disagree": 0}, "on_each_pair's_order": {"agree": 3, "disagree": 0}}, "PBEsol against r²SCAN": {"on_each_member's_sign": {"agree": 3, "disagree": 0}, "on_each_pair's_order": {"agree": 3, "disagree": 0}, "mean_difference": 0.0, "mean_absolute_difference_as_percent_of_the_mean_size": 1.6, "mean_absolute_difference_in_changes_between_members_as_percent_of_their_mean_size": 2.6}, "LDA against r²SCAN": {"on_each_member's_sign": {"agree": 3, "disagree": 0}, "on_each_pair's_order": {"agree": 3, "disagree": 0}, "mean_difference": -0.133, "mean_absolute_difference_as_percent_of_the_mean_size": 1.6, "mean_absolute_difference_in_changes_between_members_as_percent_of_their_mean_size": 2.9}}}]}